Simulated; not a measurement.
{"material": "amorphous Si₅₄Al₂₃La₁₈B₅ oxide", "family": "silicate glasses and oxynitrides", "design": {"base": "Si", "second": "B", "second_percent": 5, "third": "La", "third_percent": 18, "fourth": "Al", "fourth_percent": 23, "nitrogen": 0}, "nominal_atomic_percent": {"Al": 8.3, "B": 1.81, "La": 6.5, "O": 63.9, "Si": 19.49}, "method": "One cell of this glass, which learned potentials quenched from the melt and DFT then relaxed. One cell's values scatter about the glass's. Springs kept the hot anions from pairing. So fast a quench leaves more disorder than a real glass has, and the composition may really crystallise or unmix. VASP then calculated the cells in r²SCAN+rVV10 at one k-point, without spin. A cell counts as relaxed if no force is over 0.15 eV/Å. A learned potential proposes how the ions follow a strain or a field, and directions in which it slides are pinned. That can leave one cell's modulus a fifth too high. The moduli are Voigt's averages, an upper bound. Neighbours are counted within 1.32 times the cation's usual distance to its three nearest anions, and their means are over the cations. The mean bond length averages each kind of bond's median. The formation energy is from the elements' crystals and molecules, whose runs had their own cutoff and k-meshes, with no correction. The electrons' responses are plain r²SCAN's. The spectrum is of independent electrons on a finer mesh, with the empty bands raised by HSE06's shift. Tauc's line is fitted where α is 30,000 to 200,000 per cm, and no gap is given where it ends well below the cells' lowest transitions. The index is at 633 nm, from ε∞ in a finite field, with that spectrum's dispersion.", "check_against_measurements": {"summary": "Against measurements on dense films and bulk glasses of oxides and oxynitrides, this method's mean error, and its root-mean-square error in a change, were: density 1% low and 5% (45 cases); Young's modulus 18% low and 21% (29 cases); index 1% high and 3% (34 cases); dielectric constant κ 3% low and 37% (76 cases); Tauc gap 13% low and 23% (31 cases, and 1 with no value). Over amorphous materials of all sorts, they were 1% high and 2% for 50 bond lengths, and 1% high and 13% for 53 coordination numbers. No formation energy or thermal conductivity was compared.", "properties": {"density": {"bar": "met", "least_change_taken_as_resolved": "12%"}, "Young's modulus": {"bar": "missed, with an error in a change of 21% (23% among films), against a bar of 11% and 64% for predicting no change", "least_change_taken_as_resolved": "26%"}, "refractive index": {"bar": "missed, with an error in a change of 4.1% among films, against a bar of 3.5% and 19% for predicting no change", "least_change_taken_as_resolved": "7%"}, "dielectric constant κ": {"bar": "missed, with an error in a change of 37% (45% among films), against a bar of 15% and 90% for predicting no change", "least_change_taken_as_resolved": "57%"}, "Tauc gap": {"bar": "missed, with an error in a change of 23%, against a bar of 9% and 39% for predicting no change", "least_change_taken_as_resolved": "26%"}, "mean bond length": {"bar": "missed, with an error in a change of 2.7% among films, against a bar of 2% and 22% for predicting no change", "least_change_taken_as_resolved": "4%"}, "mean coordination number": {"bar": "missed, with an error in a change of 13% (15% among films), against a bar of 10% and 69% for predicting no change", "least_change_taken_as_resolved": "17%"}}}, "atoms_in_the_cell": {"Al": 9, "B": 2, "La": 7, "O": 65, "Si": 19}, "density_g_per_cm3": 3.367, "youngs_modulus_gpa": 73.841, "mean_coordination": 4.541, "mean_bond_length_angstrom": 1.92, "formation_energy_ev_per_atom": -3.194, "bulk_modulus_gpa": 55.221, "shear_modulus_gpa": 28.909, "failures": [], "structure_from_the_learned_potential": {"cubic_cell_side_angstrom": 11.158, "positions_angstrom": {"Al": [[8.22, 0.691, 0.154], [3.572, 10.206, 10.598], [8.13, 0.316, 3.25], [0.995, 6.261, 2.283], [0.63, 9.374, 1.517], [5.312, 0.061, 6.798], [0.958, 9.386, 9.47], [1.399, 2.294, 5.091], [1.593, 1.359, 10.261]], "B": [[3.359, 9.756, 7.893], [9.904, 6.395, 7.903]], "La": [[0.302, 9.447, 6.039], [6.249, 9.206, 2.259], [10.508, 6.648, 10.646], [3.836, 7.939, 5.331], [8.229, 9.357, 8.814], [10.295, 3.279, 7.403], [6.577, 3.459, 7.751]], "O": [[8.091, 7.955, 2.429], [2.289, 3.273, 4.003], [6.914, 0.245, 10.192], [9.803, 7.653, 8.384], [10.499, 9.267, 2.685], [4.027, 10.025, 6.687], [8.147, 5.105, 10.914], [10.325, 3.853, 11.0], [10.465, 6.753, 2.071], [5.193, 1.253, 5.518], [8.134, 8.297, 6.311], [8.51, 3.199, 9.084], [6.066, 8.906, 4.701], [3.498, 7.33, 7.521], [1.348, 7.598, 9.275], [1.828, 5.312, 8.02], [8.217, 2.407, 0.431], [1.744, 3.007, 6.714], [9.801, 7.581, 4.488], [5.391, 1.017, 8.234], [7.869, 7.59, 10.2], [1.879, 10.735, 10.389], [4.744, 2.365, 3.097], [9.23, 4.391, 3.808], [9.581, 6.053, 6.596], [1.018, 5.036, 1.036], [5.391, 4.287, 1.392], [4.059, 3.851, 7.983], [6.342, 0.309, 3.32], [4.246, 8.035, 2.95], [3.566, 6.308, 1.146], [0.064, 8.968, 11.043], [3.917, 8.964, 0.612], [8.127, 10.886, 1.592], [4.282, 4.963, 3.571], [6.811, 5.535, 8.658], [5.457, 2.701, 9.962], [10.747, 10.105, 8.443], [7.576, 6.052, 4.971], [3.824, 11.114, 3.617], [9.486, 1.032, 7.512], [0.266, 1.557, 9.11], [3.199, 5.036, 5.804], [1.837, 5.921, 3.747], [4.1, 9.693, 9.026], [1.662, 10.601, 2.221], [1.985, 9.767, 7.89], [10.939, 3.127, 2.388], [1.47, 0.587, 4.754], [10.865, 2.768, 5.029], [6.655, 3.929, 3.769], [1.097, 7.476, 6.586], [8.38, 10.257, 4.526], [8.958, 1.762, 3.534], [1.724, 7.863, 1.77], [10.305, 5.37, 8.691], [8.068, 3.655, 6.043], [6.862, 10.356, 6.815], [9.411, 0.123, 10.142], [1.262, 2.333, 0.475], [4.484, 0.464, 10.928], [3.748, 4.565, 10.5], [5.764, 6.319, 10.982], [2.077, 9.307, 4.531], [2.875, 2.175, 9.467]], "Si": [[10.257, 0.491, 8.803], [5.022, 1.009, 3.928], [1.975, 6.98, 7.881], [2.821, 4.747, 4.228], [0.359, 3.542, 0.944], [2.241, 10.725, 3.716], [8.755, 6.978, 5.562], [3.956, 3.294, 9.56], [9.989, 2.954, 3.659], [7.323, 9.517, 5.494], [9.624, 7.929, 2.864], [2.687, 4.264, 7.141], [5.535, 1.011, 9.858], [8.741, 3.585, 10.648], [4.633, 5.353, 0.435], [7.127, 6.144, 10.106], [7.867, 4.469, 4.66], [3.373, 7.837, 1.627], [5.285, 3.864, 2.942]]}}, "structure_relaxed_by_dft": {"cubic_cell_side_angstrom": 11.15, "positions_angstrom": {"Al": [[8.211, 0.692, 0.163], [3.56, 10.206, 10.618], [8.138, 0.302, 3.251], [0.985, 6.267, 2.291], [0.623, 9.377, 1.509], [5.299, 0.07, 6.799], [0.945, 9.377, 9.459], [1.399, 2.293, 5.088], [1.594, 1.359, 10.248]], "B": [[3.343, 9.754, 7.901], [9.912, 6.403, 7.891]], "La": [[0.295, 9.411, 6.032], [6.221, 9.198, 2.282], [10.51, 6.638, 10.65], [3.821, 7.923, 5.351], [8.229, 9.359, 8.803], [10.302, 3.296, 7.403], [6.593, 3.43, 7.74]], "O": [[8.07, 7.95, 2.444], [2.294, 3.265, 3.999], [6.917, 0.242, 10.181], [9.821, 7.669, 8.357], [10.48, 9.278, 2.676], [4.018, 10.023, 6.698], [8.139, 5.107, 10.901], [10.319, 3.853, 11.0], [10.45, 6.756, 2.076], [5.179, 1.258, 5.517], [8.135, 8.292, 6.315], [8.518, 3.194, 9.084], [6.053, 8.898, 4.72], [3.525, 7.316, 7.55], [1.351, 7.588, 9.276], [1.842, 5.295, 8.028], [8.197, 2.409, 0.444], [1.753, 2.997, 6.707], [9.797, 7.588, 4.487], [5.375, 1.014, 8.241], [7.861, 7.58, 10.154], [1.865, 10.728, 10.385], [4.744, 2.351, 3.075], [9.228, 4.39, 3.78], [9.583, 6.05, 6.585], [1.014, 5.045, 1.042], [5.368, 4.278, 1.363], [4.068, 3.831, 7.964], [6.351, 0.301, 3.34], [4.223, 8.018, 2.968], [3.551, 6.308, 1.133], [0.055, 8.955, 11.03], [3.914, 8.965, 0.635], [8.112, 10.868, 1.593], [4.28, 4.954, 3.557], [6.797, 5.505, 8.639], [5.461, 2.7, 9.966], [10.729, 10.111, 8.437], [7.573, 6.057, 4.946], [3.829, 11.09, 3.615], [9.475, 1.052, 7.505], [0.272, 1.568, 9.098], [3.199, 5.038, 5.797], [1.83, 5.92, 3.75], [4.071, 9.691, 9.045], [1.662, 10.6, 2.207], [1.965, 9.751, 7.883], [10.951, 3.11, 2.387], [1.464, 0.59, 4.738], [10.862, 2.78, 5.029], [6.653, 3.928, 3.735], [1.13, 7.449, 6.582], [8.384, 10.245, 4.541], [8.971, 1.746, 3.531], [1.71, 7.866, 1.774], [10.302, 5.376, 8.686], [8.062, 3.655, 6.015], [6.853, 10.357, 6.821], [9.413, 0.147, 10.145], [1.286, 2.347, 0.464], [4.491, 0.462, 10.952], [3.726, 4.565, 10.465], [5.749, 6.316, 10.952], [2.063, 9.3, 4.521], [2.891, 2.148, 9.453]], "Si": [[10.245, 0.509, 8.797], [5.021, 1.005, 3.924], [1.995, 6.964, 7.893], [2.82, 4.743, 4.218], [0.37, 3.544, 0.944], [2.239, 10.718, 3.707], [8.751, 6.973, 5.556], [3.96, 3.283, 9.545], [9.99, 2.95, 3.652], [7.315, 9.513, 5.502], [9.608, 7.936, 2.863], [2.696, 4.256, 7.133], [5.531, 1.008, 9.864], [8.734, 3.585, 10.651], [4.614, 5.352, 0.411], [7.114, 6.133, 10.081], [7.861, 4.469, 4.63], [3.36, 7.829, 1.636], [5.28, 3.855, 2.913]]}}, "run_times": ["melt and quench on the learned potential PET-MAD-S 1.6 (with VASP's single points, to correct its pressure), 6 runs (97 to 102 atoms): 4,432 to 4,935 s each on 4 vCPUs (AMD EPYC).", "r²SCAN+rVV10 relaxation in VASP, 6 runs (97 to 102 atoms): 247 to 1,619 s each on 16 vCPUs (AMD EPYC, Intel Xeon).", "r²SCAN response to a field in VASP, 4 runs (97 atoms): 1,055 to 3,213 s each on 16 vCPUs (AMD EPYC, Intel Xeon).", "r²SCAN+rVV10 force constants in VASP, 4 runs (97 atoms): 579 to 1,259 s each on 16 vCPUs (AMD EPYC, Intel Xeon).", "r²SCAN+rVV10 elastic constants in VASP, 5 runs (97 to 102 atoms): 785 to 1,900 s each on 16 vCPUs (AMD EPYC, Intel Xeon).", "HSE06 levels in VASP, 4 runs (97 atoms): 134 to 718 s each on 16 vCPUs (AMD EPYC, Intel Xeon).", "r²SCAN optical spectrum in VASP, 4 runs (97 atoms): 598 to 1,331 s each on 16 vCPUs (AMD EPYC, Intel Xeon).", "r²SCAN+rVV10 elastic constants in VASP, with no result: 837 s on 16 vCPUs (Intel Xeon).", "r²SCAN response to a field in VASP (again, by damped steps, as the Born charges had missed their sum rule) (97 atoms): 1,432 s on 16 vCPUs (Intel Xeon)."]}